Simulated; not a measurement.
{"formula": "HgCd3Se4", "space_group": "Pmn2_1", "property": "point defect", "of": {"defect": "interstitial Se"}, "method": {"name": "HSE06 supercell at one k-point, with the atoms held where r²SCAN+rVV10 left them after a search in PBEsol, and corrected for its size", "program": "VASP 6.6.1, with our DFT code for the band gap and the permittivities, and pydefect 0.10.1 for the correction"}, "notes": ["Charges from +2 to −2 were calculated, in a supercell of 48 atoms whose images lie 10.3 Å apart. There, at one mean-value k-point, away from Γ, VASP relaxed 16 defect structures with PBEsol, and then, with r²SCAN+rVV10, the best at each charge that the defect held. A relaxation stops, often at its first step in the second functional, once it is predicted to gain under 4 meV more in the first or 8 meV in the second, and that gain is counted. One that runs out of steps may have up to 50 meV left. The size correction (after Kumagai and Oba) uses a static permittivity of 11.6 to 12.4 by axis.", "Each charge's spin was chosen at a k-point that splits degenerate levels, and in PBEsol unless another came close there, so a higher one may be the true one. Only its likeliest places were calculated, so a lower one may have been missed. Only the nearest neighbours are listed, so longer bonds may be left out.", "The remaining notes are on the crystal's structure and ground state.", "Without spin–orbit coupling, a narrow gap in r²SCAN+rVV10 of a compound of Sb, Te, Hg or Tl can be too wide as well as too narrow.", "With spin–orbit coupling a gap in r²SCAN+rVV10 is usually too narrow, so it needn't be nearer the real one than the gap without."], "caution": "Some of these results are doubtful; see the notes after them.", "values": {"host_band_gap_eV": 1.14, "stable_charges": [2, 1, 0], "transition_levels": [{"charges": "+2/+1", "above_valence_band_eV": 0.36, "below_conduction_band_eV": 0.77}, {"charges": "+1/0", "above_valence_band_eV": 0.42, "below_conduction_band_eV": 0.72}]}, "structure": {"cell": {"a": 8.643, "b": 7.488, "c": 7.061}, "sites": [["Hg", "2a", 0, 0.1661, 0], ["Cd", "2a", 0, 0.8335, 0.5008], ["Cd", "4b", 0.25, 0.6665, 0.0006], ["Se", "2a", 0, 0.1665, 0.6222], ["Se", "2a", 0, 0.8311, 0.1261], ["Se", "4b", 0.2485, 0.6658, 0.626]], "relaxed_in": "r²SCAN+rVV10", "starting_structure": "a calculated one from the Alexandria database"}, "ground_state": {"method": "r²SCAN+rVV10", "program": "our DFT code", "energy_above_hull_meV_per_atom": 11, "magnetic_order": "none"}, "notes_on_the_results": {"notes": ["VASP then ran HSE06 on three of the defect's structures and on the perfect cell, with the atoms held. Those are the states that were stable in r²SCAN or might become so, and the hybrid hasn't tested any other charge. The valence-band top is the perfect cell's highest level, moved by r²SCAN's step from its k-point to the true top, and the gap of 1.1 eV is HSE06's by our DFT code. These values leave out spin–orbit coupling, which narrows the ground state's gap by 0.11 eV.", "As the Fermi level rises through the gap, the defect's charge goes from +2 to +1, then 0. (+2/+1) lies 0.36 eV above the valence-band top and 0.77 eV below the conduction-band bottom. (+1/0) lies 0.42 eV above the valence-band top and 0.72 eV below the conduction-band bottom. No negative state was found to be stable in the gap.", "Counting from the valence-band top, the study from r²SCAN+rVV10's energies, in the same gap, has (+2/+1) at 0.19 eV; (+1/0) at 0.36 eV.", "At a charge of 0, it has 1 Se at 2.37 Å and 2 Cd at 2.60 to 2.67 Å, and one Se atom has moved 1.3 Å away from it. At a charge of +1, with one unpaired electron and 72% of the atoms' spin on two Se, it has 1 Se at 2.36 Å and 1 Hg at 2.68 Å, and one Se atom has moved 1.2 Å away from it. At a charge of +2, it has 3 Se at 2.41 to 2.73 Å and 1 Hg at 2.76 Å, and one Hg atom has moved 0.9 Å away from it.", "The charge +1 is stable by only 0.03 eV, which is within this method's error, so it may not be stable at all.", "Another form of this crystal is 1 meV per atom lower, so this one may be unstable to a distortion that this supercell can't hold.", "The remaining notes are on the crystal's structure and ground state.", "The ground state's band edges weren't searched for again with spin–orbit coupling, so its gap with that may be too wide."], "on_the_method": {"known_error": "This sort of defect wasn't checked systematically, but donors' levels deeper than 0.1 eV were 0.3 eV from measured ones on average, and anion vacancies' 0.5 eV."}}, "run_times": {"this_property": ["Our DFT code, r²SCAN single point, 2 runs (16 atoms): 14 s (24 k-points) and 29 s (96 k-points) on 4 vCPUs (AMD EPYC).", "Our DFT code, r²SCAN single point with band energies (16 atoms, 54 k-points, bands at 90 k-points): 44 s on 16 vCPUs (AMD EPYC).", "Our DFT code, r²SCAN single point with band energies (16 atoms, 54 k-points, bands at 4 k-points): 20 s on 4 vCPUs (AMD EPYC).", "Our DFT code, HSE06 single point (16 atoms, 36 k-points): 2.6 min on 32 vCPUs (AMD EPYC).", "Our DFT code, r²SCAN single point with band energies (16 atoms, 54 k-points, bands at 4 k-points): 40 s on 4 vCPUs (AMD EPYC).", "Our DFT code, r²SCAN DFPT Γ-point phonons, permittivity and Born charges with their ground state (16 atoms, 96 k-points, further k-points of its own for the field's response): 5.3 min on 16 vCPUs (AMD EPYC).", "pydefect, finite-size charge corrections, 17 runs: 2 to 3 s each on 4 vCPUs (AMD EPYC), summing to 40 s.", "Its runs, timed or not, include those on the perfect crystal, and the semilocal search for the defect's structures."]}}